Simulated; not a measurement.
{"formula": "Rh2TiSn", "space_group": "I4/mmm", "property": "relaxed structure and ground state", "method": {"name": "PBE0", "program": "dft", "in_general": "The crystal is relaxed with density functional theory in a plane-wave PAW code, using PBE0, a hybrid functional with a quarter of exact exchange, with spin. DFT starts from a learned potential's guess (PET-MAD or PET-OMat) where that lies near the starting structure, and from the starting structure too where the guess goes far. A few collinear magnetic orders are tried wherever a moment survives, and the relaxation keeps the starting symmetry unless such an order lowers it. All this is at 0 K, for perfectly ordered crystals, without zero-point energy, spin–orbit coupling, a Hubbard U or long-range dispersion forces. Here r²SCAN relaxes each crystal first and searches its magnetic orders. PBE0 then relaxes it again on a coarser k-mesh, and its energy is corrected to the usual mesh by the change that r²SCAN shows between the two. In HSE06, where we tested it, that leaves an error of about 2 meV per atom in an insulator, and up to 20 in a metal. Where both functionals give a crystal no moments and a gap of over 0.15 eV, and r²SCAN shows that the coarser mesh displaces its structure, that is corrected in the same way."}, "notes": ["PBE0 began from r²SCAN's result, and ran on a coarser k-mesh. Its energy is corrected to the usual mesh by the change that r²SCAN shows between the two, which in a metal leaves it uncertain by 5 to 20 meV per atom."], "values": {"volume_Å3_per_atom": 15.32, "density_g_per_cm3": 10.09, "band_gap_eV": 0.0, "magnetic_order": "none"}, "structure": {"cell": {"a": 4.106, "c": 7.271}, "sites": [["Rh", "4d", 0, 0.5, 0.25], ["Ti", "2a", 0, 0, 0], ["Sn", "2b", 0, 0, 0.5]], "relaxed_in": "PBE0", "starting_structure": "a calculated one from the Open Quantum Materials Database", "before_relaxation": {"space_group": "I4/mmm", "cell": {"a": 4.146, "c": 7.364}, "sites": [["Rh", "4d", 0, 0.5, 0.25], ["Ti", "2a", 0, 0, 0], ["Sn", "2b", 0, 0, 0.5]]}}, "notes_on_the_results": {"notes": ["Relaxed Rh₂TiSn: space group I4/mmm, 4 atoms in the primitive cell, 15.32 Å³ per atom, 10.09 g/cm³", "Neighbours: Rh has 4 Ti at 2.74 Å, 4 Sn at 2.74 Å and 4 Rh at 2.90 Å [cuboctahedron]. Ti has 8 Rh at 2.74 Å and 4 Sn at 2.90 Å [cuboctahedron]. Sn has 8 Rh at 2.74 Å and 4 Ti at 2.90 Å [cuboctahedron].", "Formation energy: −1.017 eV per atom, from fcc Rh (space group Fm-3m), ω-Ti (space group P6/mmm; PBE0 puts this form 12 meV per atom lower than hcp Ti) and grey Sn (space group Fd-3m).", "Magnetism: no moments. No lower state with moments came from a search in r²SCAN, or from a start with high spins in PBE0.", "r²SCAN had relaxed the crystal to 15.51 Å³ per atom.", "Band gap (PBE0): none, so it is a metal."]}, "run_times": {"this_calculation": ["The learned potential PET-MAD, first guess at the structure, which DFT may not use (4 atoms): 10 s on 4 vCPUs (Intel Xeon).", "r²SCAN single point, 10 runs: from 6 s (4 atoms, 600 k-points, light settings) to 20 s (8 atoms, 300 k-points, spin-polarised, light settings) on 4 vCPUs (Intel Xeon), summing to 1.7 min.", "r²SCAN relaxation (4 atoms, 600 k-points, 6 steps): 10 s on 4 vCPUs (Intel Xeon).", "r²SCAN relaxation (4 atoms, 3,456 k-points, 5 steps): 8 s on 16 vCPUs (AMD EPYC).", "PBE0 single point, 3 runs (4 atoms, 432 k-points): from 53 s to 2.5 min (spin-polarised) on 16 vCPUs (AMD EPYC), summing to 4.7 min.", "PBE0 relaxation (4 atoms, 432 k-points, 5 steps): 3.5 min on 16 vCPUs (Intel Xeon).", "Together these used 2.3 vCPU-hours."]}}